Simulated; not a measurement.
{"step": "CH3N(C)CH2CN(CH3)CH3* → CH3N(C)CH2CN(CH2)CH3* + H*", "face": "Ni(111)", "about": "Part of a network of reactions for the thermal atomic layer deposition of Ni on itself. The slab was cut from the crystal at rev-vdW-DF2's lattice (a = 3.497 Å), and is 6.1 Å thick, with its lowest 50% of atoms held. It's a magnet in rev-vdW-DF2, with up to 0.7 μB on an atom, and the learned potentials that proposed its structures take no spin. In rev-vdW-DF2's tests of this slab with Cl, CO and an adatom, a finer k-mesh than the energies' moved an energy of adsorption by up to 0.01 eV (0.8%), a wider cell (where the site was the same) by 0.007 eV (0.4%), and more held layers by 0.01 eV (0.6%), where the percentages are of those energies' mean size. r²SCAN+rVV10 makes the clean slab a stronger magnet than rev-vdW-DF2 does (0.81 μB an atom against 0.65), and can stand apart on it: counted from CH₄ and H₂, it puts a C atom 0.48 eV higher, against at most 0.13 on the pure metals without spin.", "method": "Plane-wave PAW DFT in our DFT code. rev-vdW-DF2 made the structures and vibrations, from starts that learned potentials proposed, and r²SCAN+rVV10, optB88-vdW and RPBE are single points on those structures. optB88-vdW is close kin to rev-vdW-DF2, so their agreement shows little, and RPBE has no dispersion, so it binds large fragments too weakly. A star marks what is adsorbed. Each fragment is alone in its cell on a clean face, where a film that grows is crowded and rough. Energies are electronic, with no zero-point energy unless they say so. The slab is Ni64, with its lowest 32 atoms held, in a cell of 0.85 nm² by 22.5 Å, with a dipole correction. Its k-mesh is 2×2 shifted for structures and 3×3 shifted for energies, which are extrapolated from a Gaussian smearing of 0.2 eV. Each energy had a search for lower electronic states. rev-vdW-DF2's also tested for a magnet, and the other methods have spin only where it found one. Wavenumbers are with the slab held still, so by the reduced mass the stretch of a bond to one of its atoms is too low, by up to about half where that atom is much the lighter. Reactants and products are each at their lowest found, and apart, from runs that aren't among those timed here. Atoms count as bonded within 1.22 times the sum of their covalent radii plus 0.1 Å, and hollows of different stacking aren't told apart.", "search": "The learned potential PET-MAD began 18 scans and 40 guesses with the bonds half made, and refined the lowest, which it also tried at 24 other places. Another learned potential climbed from 32 copies of the lowest tops. DFT tried 3 of the lowest paths, and a lower one may exist. Moves between sites and conformers are taken to be faster than the step. One calculator jumped between all these structures, which is the likely cause of any warning on its trajectory's energy.", "known_errors": ["Against 15 barriers of small molecules on Ru, Rh, Ir and NiAl, derived from measurements (three are those of functionals that match molecular beams, one of them RPBE), the mean absolute error was 0.41 eV (46% of the mean size) in rev-vdW-DF2, 0.50 (55%) in r²SCAN+rVV10, 0.35 (39%) in optB88-vdW and 0.16 (18%) in RPBE. On average rev-vdW-DF2 put the 7 from the gas 0.56 eV (77%) too low, the 5 splittings on the surface 0.29 eV (31%) too low and the 3 recombinations 0.28 eV (22%) too high. In rev-vdW-DF2, 29 differences between them of over 0.2 eV (0.87 on average) were 58% off, and 86% had the right sign. So rev-vdW-DF2 missed our pass mark (0.2 eV and 25%, with differences under 50% off and 85% right in sign). RPBE met it. Trends between faces are barely tested. No measured case had a halogen, a precursor or a large ligand, or was on Mo or a silicide.", "A random 162 steps were searched again on PET-MAD alone, about three times as hard and from another seed. In rev-vdW-DF2 its top was over 0.1 eV lower (about 14% of a typical barrier) in 24, and that much higher in 11. Only 10 of the lower ones were converged saddles that lead to the products, and those were at most 0.5 eV lower.", "As a test of the program alone, VASP made r²SCAN+rVV10 single points on the same structures for 1099 steps of smaller fragments without spin. Its barriers differed from our DFT code's by a mean 0.004 eV (0.6% of their mean size), and by at most 0.03."], "outcome": "The top is a saddle that was converged on DFT's forces, with a negative curvature along its mode. DFT relaxations from its two sides gave the structures before and after it. Those could stop at 0.05 eV/Å, so either may be a shelf and no true minimum.", "top_above_the_reactants_eV": {"rev-vdW-DF2": 0.81, "r²SCAN+rVV10": 0.84, "optB88-vdW": 0.92, "RPBE": 0.95, "range": "0.14 eV, 16% of their mean size (0.11 eV without RPBE)"}, "reaction_energy_eV": {"rev-vdW-DF2": -0.09, "r²SCAN+rVV10": -0.01, "optB88-vdW": -0.01, "RPBE": 0.07, "range": "0.16 eV, of values near zero (0.08 eV without RPBE)", "signs": "differ, but only by RPBE's"}, "rates": {"about": "By transition-state theory, at kT/h over the highest in free energy of the top and the two sides, with no tunnelling, diffusion or count of equivalent paths. Where two fragments meet, a constant is per site, and is to be multiplied by both coverages. The adsorbate's atoms vibrate harmonically on a rigid slab, with imaginary modes and those under 50 cm⁻¹ raised to that, which understates the entropy of what is loosely bound.", "°C": [200, 300, 400], "forward": {"rev-vdW-DF2_zero_point_change_to_the_top_eV": -0.18, "rev-vdW-DF2_prefactor_over_the_top_at_300_°C_per_s": "1.4e+13", "log10_rate_constant_per_s": {"rev-vdW-DF2": [6.3, 7.6, 8.5], "r²SCAN+rVV10": [6.0, 7.3, 8.2], "optB88-vdW": [5.2, 6.6, 7.7], "RPBE": [4.8, 6.4, 7.4], "range": [1.5, 1.2, 1.1], "range_without_RPBE": [1.1, 1.0, 0.8]}}, "backward": {"rev-vdW-DF2_zero_point_change_to_the_top_eV": -0.03, "rev-vdW-DF2_prefactor_over_the_top_at_300_°C_per_s": "2.2e+13", "log10_rate_constant_per_s": {"rev-vdW-DF2": [4.1, 5.8, 7.0], "r²SCAN+rVV10": [4.5, 6.1, 7.3], "optB88-vdW": [3.7, 5.5, 6.7], "RPBE": [4.3, 5.9, 7.1], "range": [0.8, 0.6, 0.6], "range_without_RPBE": [0.8, 0.6, 0.6]}}}, "in_rev-vdW-DF2": {"apart": {"CH3N(C)CH2CN(CH3)CH3*": "C to 3 Ni; C to 2 Ni; N to 1 Ni", "CH3N(C)CH2CN(CH2)CH3*": "C to 3 Ni; C to 2 Ni; N to 1 Ni; C to 1 Ni", "H*": "H to 3 Ni"}, "along_the_path": {"before": {"eV_against_the_top_on_the_structures_mesh": -0.79, "parting_C12–H14_Å": 1.1, "bonded": "C to 3 Ni (×2); N to 1 Ni"}, "top": {"eV_against_the_top_on_the_structures_mesh": 0.0, "parting_C12–H14_Å": 1.47, "bonded": "C to 3 Ni (×2); N to 1 Ni; C to 1 Ni; H to 1 Ni"}, "after": {"eV_against_the_top_on_the_structures_mesh": -0.5, "parting_C12–H14_Å": 2.27, "bonded": "C to 3 Ni; C to 2 Ni; N to 1 Ni; C to 1 Ni; H to 3 Ni"}}, "at_the_top": {"bonds_to_the_slab_Å": {"C1–Ni(s)": [1.8, 1.88, 1.9], "C10–Ni(s)": [1.91, 1.98, 2.32], "N11–Ni(s)": [2.0], "C12–Ni(s)": [2.11], "H14–Ni(s)": [1.56]}, "own_bonds_Å": {"C1–N2": 1.34, "N2–C3": 1.45, "N2–C7": 1.45, "C7–C10": 1.53, "C10–N11": 1.48, "N11–C12": 1.46, "N11–C16": 1.48}, "bader_charge_e": -0.59, "bader_charges_e": {"C1": 0.1, "N2": -1.11, "C3": 0.34, "C7": 0.35, "C10": -0.0, "N11": -0.96, "C12": 0.17, "C16": 0.29}, "work_function_eV": {"clean": 5.33, "with_it": 3.37}, "d_band_centre_of_the_bonded_atoms_when_clean_eV": -1.46, "moment_of_the_cell_μB": {"clean": 41.45, "with_it": 38.45}, "largest_move_of_a_slab_atom_Å": 0.24, "wavenumbers_cm-1": "945i 78 88 113 128 157 204 213 222 267 298 303 345 366 392 397 463 525 551 589 658 700 791 885 925 945 994 1024 1071 1085 1090 1116 1154 1163 1210 1221 1248 1366 1372 1393 1395 1420 1420 1428 1433 1480 1677 2862 2896 2908 2911 2942 2968 2983 3006 3020 3033", "structure_Å": "C1 0.00 0.00 1.23; N2 -0.24 -0.38 2.50; C3 0.78 -0.95 3.37; H4 1.76 -0.71 2.95; H5 0.69 -0.51 4.38; H6 0.67 -2.04 3.44; C7 -1.64 -0.50 2.84; H8 -1.84 -1.51 3.25; H9 -1.87 0.23 3.64; C10 -2.50 -0.24 1.60; N11 -3.85 0.24 1.96; C12 -4.85 -0.81 2.12; H13 -5.58 -0.51 2.89; H14 -6.00 -0.77 1.20; H15 -4.42 -1.79 2.38; C16 -3.98 1.34 2.94; H17 -3.90 0.96 3.98; H18 -4.96 1.82 2.80; H19 -3.20 2.08 2.75; Ni(s) -0.08 -1.43 -0.01; Ni(s) -1.43 0.71 0.24; Ni(s) 1.14 0.77 0.07; Ni(s) -2.58 -1.44 0.10; Ni(s) -3.88 0.80 0.04; Ni(s) -5.08 -1.41 0.11"}}, "run_times": ["a search for a fragment's poses with the learned potential PET-MAD (83 atoms): 791 s on 16 vCPUs (Intel Xeon).", "a search for a step's saddles with the learned potential PET-MAD (83 atoms): 440 s on 16 vCPUs (AMD EPYC).", "rev-vdW-DF2 search for a saddle and its ends in our DFT code, with the learned potential PET-MAD choosing the steps (83 atoms): 2,103 s on 16 vCPUs (Intel Xeon).", "rev-vdW-DF2 relaxation of a slab in our DFT code (64 atoms): 78 s on 16 vCPUs (AMD EPYC).", "rev-vdW-DF2 single point on a slab in our DFT code, with a search for lower electronic states, 3 runs (64 to 83 atoms): 145 to 173 s each on 16 vCPUs (AMD EPYC, Intel Xeon).", "r²SCAN+rVV10 single point on a slab in our DFT code, with a search for lower electronic states, 2 runs (64 to 83 atoms): 550 to 1,861 s each on 16 vCPUs (Intel Xeon).", "optB88-vdW single point on a slab in our DFT code, with a search for lower electronic states, 2 runs (64 to 83 atoms): 158 to 246 s each on 16 vCPUs (AMD EPYC).", "RPBE single point on a slab in our DFT code, with a search for lower electronic states, 2 runs (64 to 83 atoms): 273 to 316 s each on 16 vCPUs (Intel Xeon).", "searches for saddles and their ends with a learned potential, and not DFT (83 atoms): 19 s on one shared H100.", "rev-vdW-DF2 force constants of an adsorbate by finite differences in our DFT code, 4 runs (83 atoms): 536 to 1,360 s each on 16 vCPUs (AMD EPYC, Intel Xeon)."]}